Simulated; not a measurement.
{"formula": "MgAl2Te4", "space_group": "I-4", "property": "band gap under pressure", "method": {"name": "r²SCAN+rVV10, from cells of slightly less and more volume with the shape and atoms relaxed, at 0 K", "program": "dft", "known_error": "In our tests of r²SCAN on nine mostly stiff crystals without moments, the gap's dE/d ln V was on average 1.0 eV from the measured one and its dE/dP 7 meV per GPa, though a soft crystal's error per GPa can be many times that."}, "notes": ["The slopes leave out spin–orbit coupling, which can change them.", "The remaining notes are on the crystal's structure and ground state.", "The gap in r²SCAN+rVV10 is typically 20 to 30% too narrow, by our tests.", "With spin–orbit coupling a gap in r²SCAN+rVV10 is usually too narrow, so it needn't be nearer the real one than the gap without."], "caution": "Some of these results are doubtful; see the notes after them.", "structure": {"cell": {"a": 6.194, "c": 11.756}, "sites": [["Mg", "2a", 0, 0, 0], ["Al", "2b", 0, 0, 0.5], ["Al", "2c", 0, 0.5, 0.25], ["Te", "8g", 0.23, 0.2462, 0.6359]], "relaxed_in": "r²SCAN+rVV10", "starting_structure": "a calculated one, made by putting other elements into a structure from the Materials Project or the Crystallography Open Database and relaxing it with the learned potential PET-OMat"}, "values": {"gap_slope_with_pressure_meV_per_GPa": -72.3, "gap_slope_with_log_volume_eV": 2.3, "least_direct_gap_slope_with_log_volume_eV": null, "hydrostatic_bulk_modulus_GPa": 31.8}, "ground_state": {"method": "r²SCAN+rVV10", "program": "dft", "energy_above_hull_meV_per_atom": 0, "band_gap_eV": 2.58, "band_gap_with_spin_orbit_eV": 2.32, "magnetic_order": "none"}, "notes_on_the_results": {"notes": ["With 2% less and more volume (steps of 0.02 in ln V), and the shape and atoms relaxed, the pressure changes by +0.67 and −0.61 GPa, which is a bulk modulus of 31.8 GPa. Each 1% of volume changes a by 0.39% and c by 0.21%.", "The r²SCAN+rVV10 gap changes by −49 meV when squeezed and by +43 meV when stretched, so dE/d ln V is 2.30 eV and dE/dP is −72.3 meV per GPa.", "The least direct gap changes by −55 meV when squeezed and by +43 meV when stretched. Those make no single slope. The squeezed side alone gives a dE/d ln V of 2.74 eV and the stretched side 2.15, and neither counts as a result.", "The remaining notes are on the crystal's structure and ground state.", "Learned potentials relaxed some other structures of this formula and put them higher, and DFT didn't calculate them, so one may still be lower."]}, "run_times": {"this_property": ["r²SCAN+rVV10 relaxation in a fixed cell, 5 runs (7 atoms, 200 k-points): from 8 s to 16 s (both of those: 3 steps) on 16 vCPUs (AMD EPYC), summing to 57 s.", "r²SCAN+rVV10 single point with band energies, 3 runs (7 atoms): from 14 s (36 k-points, bands at 38 k-points) to 15 s (4×4×4 k-mesh, bands at 38 k-points) on 4 vCPUs (AMD EPYC), summing to 44 s.", "Together these used 18 vCPU-minutes."]}}